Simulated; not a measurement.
{"formula": "Cs3PuNb2O8", "space_group": "P-3m1", "property": "Bader charges", "method": {"name": "r²SCAN+U (U = 1 eV on Pu), with Bader's analysis of the density", "program": "our DFT code", "known_error": "In our tests on over 100 crystals, our DFT code's and VASP's mean charges of an element differed by 0.01 e in the median, and by about 0.3 e at most, in perchlorates, where our DFT code's match a calculation with all the electrons."}, "notes": ["Sites are numbered by element in the order of the structure's list, and are given only where an element's atoms differ by 0.05 e or more.", "A Bader charge is not an oxidation state: in a salt it's usually smaller, and in an alloy it also counts how the atoms share the space.", "Our own script averages the atoms' charges, and gives any maximum of the density on a bond between two like atoms of a non-metal or metalloid to those atoms.", "The values leave out spin–orbit coupling.", "The remaining notes are on the crystal's structure and ground state.", "With spin–orbit coupling a gap in r²SCAN+U is usually too narrow, so it needn't be nearer the real one than the gap without.", "r²SCAN+U can choose the wrong magnetic order, or give one to a crystal that really has none."], "caution": "The crystal's structure or ground state is in some doubt; see the notes after the results.", "structure": {"cell": {"a": 6.403, "c": 8.368}, "sites": [["Cs", "1a", 0, 0, 0], ["Cs", "2d", "1/3", "2/3", 0.2929], ["Pu", "1b", 0, 0, 0.5], ["Nb", "2d", "1/3", "2/3", 0.7395], ["O", "2d", "1/3", "2/3", 0.9535], ["O", "6i", 0.1737, 0.8263, 0.6654]], "relaxed_in": "r²SCAN+U (U = 1 eV on Pu)", "starting_structure": "a calculated one from the Alexandria database"}, "values": {"mean_charges_e": {"Cs": 0.86, "Pu": 2.21, "Nb": 2.63, "O": -1.26}, "charges_of_unlike_sites_e": {"O1": -1.18, "O2": -1.28}, "mean_basin_volumes_Å3": {"Cs": 35.3, "Pu": 18.7, "Nb": 11.5, "O": 18.7}}, "ground_state": {"method": "r²SCAN+U", "program": "our DFT code", "energy_above_hull_meV_per_atom": 3, "magnetic_order": "antiferromagnetic", "kind_of_order_is_decided_in_this_method": false}, "notes_on_the_results": {"notes": ["The remaining notes are on the crystal's structure and ground state.", "The ground state's moments on plutonium are the spins alone, without the orbital moments that spin–orbit coupling brings. The real moments on plutonium, and their order, may be quite different, or they may vanish.", "The magnetic order is undecided, since the lowest states are too close to rank with confidence.", "The gap depends on the order: in r²SCAN+U and on the same k-points, another state, with a net moment of 5.0 μB per formula unit, has a gap that is 0.14 eV narrower.", "An order of the f orbitals strains the crystal by up to 0.4% and shifts atoms by up to 0.04 Å, which is averaged out in the structure that is given."]}, "run_times": {"this_property": ["Our DFT code, r²SCAN+U single point with Bader charges (28 atoms, 72 k-points, spin-polarised): 70 s on 16 vCPUs (Intel Xeon)."]}}